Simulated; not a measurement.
{"formula": "Ba4InIrO8", "space_group": "Cmmm", "property": "surface energy and band edges", "of": {"face": "(0 4 1)", "terminations": ["BaO, with 2 O at 0.99 Å beneath it as cut", "BaO, with In at 0.23 Å and 2 O at 0.99 Å beneath it as cut"]}, "method": {"name": "r²SCAN on a slab, with HSE06 for the band edges that are marked so", "program": "dft", "known_error": "Magnets with a gap are untested, and on ten faces of other crystals ionisation energies were on average 0.8 eV too low in r²SCAN and 0.4 eV off in HSE06, and up to 1.7 and 1.1 too low."}, "notes": ["The slab was started in the crystal's magnetic order, and no other was tried at the face.", "The band edges given are the crystal's own.", "The surface stress is rough: in our test on one face of a metal, it went from 0.8 to 1.9 N/m with the mesh and the thickness.", "The moments are sizes, for each element's outermost atoms, however deep those lie. Each is within a sphere whose radius is about 0.4 of its atom's shortest bond, so a change in that bond at the face changes the value by that alone.", "The cut isn't flat, but goes round some atoms.", "The cut breaks 17.5 Ba–O (2.58 to 2.96 Å) and 3.8 In–O (2.11 to 2.18 Å) bonds per nm², for the two new faces together.", "The slab's two sides differ, so its energy and stress are their means, and any pair of numbers is in the order of the terminations.", "The slab's atoms weren't shaken in DFT, so any distortion that orders the orbitals at the face may have been missed. In our tests with a U on six faces whose ions have a choice of orbitals, shaking lowered two surface energies, by 12 and 23%.", "The slab is bare and stoichiometric. A learned potential (PET-OMat) chose its cut and starting positions, from which r²SCAN relaxed it, with its middle held. A reconstruction may have been missed.", "The values leave out spin–orbit coupling.", "The remaining notes are on the crystal's structure and ground state.", "The magnetic orders were compared without spin–orbit coupling, which is strong on Ir, and can change which is lowest.", "r²SCAN can choose the wrong magnetic order, or give one to a crystal that really has none."], "caution": "Some of these results are doubtful; see the notes after them.", "structure": {"cell": {"a": 5.904, "b": 13.144, "c": 5.906}, "sites": [["Ba", "4i", 0, 0.3572, 0], ["Ba", "4j", 0, 0.1421, 0.5], ["In", "2a", 0, 0, 0], ["Ir", "2c", 0.5, 0, 0.5], ["O", "4i", 0, 0.1606, 0], ["O", "4j", 0, 0.3515, 0.5], ["O", "8o", 0.2582, 0, 0.2645]], "relaxed_in": "r²SCAN", "starting_structure": "a guess, made by putting other elements into another crystal's structure, and relaxing or resizing it with learned potentials", "slab": {"atoms": 168, "thickness_A": 17.2, "surface_cell": {"a": 11.81, "b": 13.84, "gamma": 77.7}}}, "values": {"mean_surface_energy_J_per_m2": 0.86, "ionisation_energy_eV": [2.99, 3.46], "electron_affinity_eV": [2.65, 3.12], "ionisation_energy_hse06_eV": [3.95, 3.94], "electron_affinity_hse06_eV": [2.37, 2.35], "work_function_eV": [2.99, 3.46], "mean_tensile_surface_stress_averaged_over_directions_N_per_m": 0.5, "outer_atoms_move_out_from_slab_middle_A": [{"O": -0.12, "Ba": -0.08}, {"Ba": -0.09, "O": -0.13}], "moment_within_spheres_of_topmost_atoms_μB": [{"Ir": 1.05}, {"Ir": 0.89}], "their_moment_within_spheres_in_the_crystal_μB": [{"Ir": 0.83}, {"Ir": 0.83}]}, "ground_state": {"method": "r²SCAN", "program": "dft", "energy_above_hull_meV_per_atom": 0, "magnetic_order": "antiferromagnetic"}, "notes_on_the_results": {"notes": ["The slab has next to no gap. That may be because its faces have states of their own or charge passes between them, but also because its d or f electrons have filled other orbitals than in the crystal, so all its values are doubtful.", "HSE06 was run on a mesh that is coarse for a slab with no gap, so its band edges are less sure.", "HSE06 changes the step in potential across the face by 0.5 eV, far more than usual, so its band edges are less sure.", "The remaining notes are on the crystal's structure and ground state.", "Without a U, the gap in r²SCAN of a compound with moments on an open d shell can be several times too narrow.", "By the formula's charges, its Ir has four 5d electrons, and in an octahedron spin–orbit coupling usually leaves such an ion with no moment (J = 0). So the real crystal may well have no moments on Ir, and no order of them. In our tests K₂OsBr₆ and Ba₂YIrO₆ kept their moments even with the coupling, though both are really non-magnetic (Warzanowski et al., doi:10.1103/PhysRevB.108.125120, 2023; and Hammerath et al., arXiv:1707.06027, 2017)."]}, "run_times": {"this_property": ["The learned potential PET-OMat, first guess at the structure, which DFT may not use (28 atoms): 11 s on 4 vCPUs (AMD EPYC).", "The learned potential PET-OMat, screening and relaxations of candidate slabs, 5 runs: from 11 s (at most 96 atoms) to 4.4 min (at most 200 atoms, 6 faces) on 16 vCPUs (AMD EPYC), summing to 13 min.", "r²SCAN relaxation in a fixed cell, 6 runs (spin-polarised, cell with vacuum): from 35 s (56 atoms, 9 k-points, 5 steps) to 12 min (112 atoms, 12 k-points, 6 steps) on 16 vCPUs (AMD EPYC), summing to 28 min.", "r²SCAN relaxation in a fixed cell (168 atoms, 12 k-points, spin-polarised, cell with vacuum, 7 steps): 16 min on 32 vCPUs (AMD EPYC).", "r²SCAN single point, 13 runs (spin-polarised): from 13 s (56 atoms, 4 k-points, cell with vacuum) to 16 min (168 atoms, 9 k-points, cell with vacuum) on 16 vCPUs (AMD EPYC), summing to 47 min.", "r²SCAN single point, 2 runs (168 atoms, 20 k-points, spin-polarised, cell with vacuum): 20 to 24 min each on 32 vCPUs (Intel Xeon).", "r²SCAN single point with band energies, 4 runs (spin-polarised): from 8 s (28 atoms, 18 k-points, bands at 1 k-point) to 7.0 min (84 atoms, 16 k-points, bands at 20 k-points, cell with vacuum) on 16 vCPUs (AMD EPYC), summing to 9.8 min.", "r²SCAN single point with band energies (168 atoms, 20 k-points, bands at 14 k-points, spin-polarised, cell with vacuum): 28 min on 32 vCPUs (Intel Xeon).", "HSE06 single point with band energies (28 atoms, 18 k-points, bands at 3 k-points, spin-polarised): 62 s on 16 vCPUs (AMD EPYC).", "HSE06 single point, 2 runs (56 atoms, spin-polarised, cell with vacuum): 3.7 min (4 k-points) and 4.4 min (6 k-points) on 16 vCPUs (AMD EPYC).", "HSE06 single point (112 atoms, 4 k-points, spin-polarised, cell with vacuum): 32 min on 32 vCPUs (Intel Xeon).", "Together these used 93 vCPU-hours.", "These runs were for 3 cuts of its faces together."]}}